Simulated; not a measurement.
{"material": "amorphous Ca₃₈B₃₇Si₂₅ oxide", "nominal_atomic_percent": {"B": 15.2, "Ca": 15.61, "O": 58.93, "Si": 10.27}, "how_its_cells_were_made": "The learned potential PET-MAD-S 1.6 cooled 6 melts of about 99 atoms (starting temperature 3600 to 4300 K) at 100 to 120 K/ps, with its pressure corrected to DFT's, to 45% of their starting temperature, and then to 300 K in a few ps. VASP, in r²SCAN+rVV10 without spin, then relaxed each glass's atoms and volume at 0 K. Springs kept the hot anions from pairing. So fast a quench leaves more disorder than a real glass has, and the composition may really crystallise or unmix.", "cell": "Number 4 of 6. One cell's values scatter about the glass's.", "atoms_in_the_cell": {"B": 14, "Ca": 15, "O": 58, "Si": 11}, "structure": {"method": "A learned potential's quench, last relaxed in r²SCAN+rVV10 by our DFT code.", "cubic_cell_side_angstrom": 10.741, "positions_angstrom": {"B": [[3.39, 0.18, 2.49], [0.79, 2.67, 9.89], [5.47, 0.93, 6.63], [9.61, 7.52, 1.02], [2.89, 10.37, 4.83], [4.33, 2.02, 1.13], [2.8, 6.77, 7.55], [5.0, 9.78, 3.88], [1.15, 10.14, 9.3], [7.88, 10.23, 8.96], [1.28, 9.7, 1.18], [9.78, 3.39, 2.83], [5.64, 6.64, 6.15], [2.11, 5.51, 2.5]], "Ca": [[4.8, 4.98, 4.07], [9.99, 8.11, 9.14], [3.43, 4.39, 10.43], [6.96, 3.69, 1.59], [2.87, 7.56, 10.64], [0.18, 0.22, 4.34], [1.52, 4.96, 5.26], [9.27, 4.86, 10.29], [2.14, 1.77, 7.23], [6.32, 5.85, 8.77], [5.88, 1.89, 9.09], [1.12, 8.5, 6.48], [7.54, 8.8, 6.1], [4.4, 9.35, 7.61], [7.9, 5.99, 3.81]], "O": [[7.31, 5.75, 0.13], [2.49, 0.11, 3.6], [0.48, 8.63, 4.34], [0.41, 9.92, 8.25], [9.22, 4.03, 1.81], [6.02, 5.76, 2.31], [7.08, 10.15, 10.14], [1.12, 6.28, 3.24], [4.37, 1.05, 7.46], [5.76, 2.0, 5.76], [2.1, 10.52, 5.9], [6.78, 3.86, 4.05], [6.33, 9.62, 4.14], [0.92, 2.15, 0.45], [3.77, 1.54, 2.25], [2.62, 6.71, 6.2], [10.28, 2.07, 2.73], [9.69, 7.53, 2.42], [5.75, 7.52, 7.19], [8.35, 2.55, 5.77], [5.98, 6.84, 4.88], [8.28, 0.82, 8.7], [0.3, 2.17, 5.72], [0.97, 9.41, 10.5], [8.63, 6.65, 5.77], [4.31, 1.25, 10.67], [4.55, 10.08, 2.64], [8.78, 10.18, 4.48], [9.83, 3.95, 4.1], [4.13, 9.74, 4.97], [7.69, 2.93, 10.14], [3.25, 5.64, 8.26], [6.27, 10.61, 6.82], [4.82, 6.34, 10.62], [0.36, 10.6, 1.83], [2.22, 0.31, 9.33], [4.93, 3.82, 8.57], [6.36, 8.11, 1.09], [8.52, 5.7, 8.3], [7.63, 10.26, 1.96], [10.11, 4.5, 6.52], [8.24, 9.18, 8.26], [2.66, 10.41, 1.17], [7.2, 1.4, 3.6], [8.83, 8.51, 0.4], [4.18, 9.4, 9.93], [10.3, 6.71, 0.21], [2.74, 4.65, 3.34], [10.21, 2.69, 9.35], [2.32, 5.69, 1.18], [5.22, 5.29, 6.48], [10.68, 6.87, 7.42], [2.6, 7.91, 8.26], [9.29, 1.05, 0.4], [4.9, 3.22, 0.98], [3.1, 3.7, 6.39], [1.42, 8.45, 1.83], [1.81, 3.16, 9.22]], "Si": [[9.42, 5.96, 6.99], [0.5, 7.76, 3.02], [7.56, 10.55, 3.54], [6.08, 6.5, 0.89], [4.08, 4.48, 7.37], [7.01, 2.47, 4.83], [8.84, 1.87, 9.81], [10.59, 1.3, 1.32], [3.4, 10.66, 10.42], [9.82, 3.19, 5.6], [7.42, 9.26, 0.73]]}}, "density": {"method": "The volume that VASP's r²SCAN+rVV10 gave after the learned potential's quench.", "known_error": "It was 4% from the measured density (root mean square) in 45 oxide glasses and dense films.", "g_per_cm3": 2.67}, "thermal_conductivity": {"method": "Calculated by the harmonic theory of Allen and Feldman, in r²SCAN+rVV10 without spin, by our plane-wave PAW DFT code. That relaxed the cell's atoms again at its volume, to 0.003 eV/Å, and found its force constants by perturbation theory, at 500 eV and Γ. They were interpolated to 4×4×4 wavevectors, with the long-ranged forces of the Born charges. A mode's diffusivity sums its couplings to the others by the heat flux, and we gave that sum's delta function a Gaussian's standard deviation of 1.4 meV, which is four spacings of the lower half of the modes. The modes have Bose–Einstein statistics, and the structure is frozen at every temperature. Anharmonicity, the long free paths of sound waves, any electrons' heat and a film's interfaces are left out.", "known_error": "It usually reads low, and it failed its check on films. For about 55 bulk oxide glasses at room temperature, it gave a median 0.8 of the measured value, and 0.65 to 1.1 for eight in ten. About a quarter of those were measured as diffusivities, which we multiplied by our own heat capacities. For 19 oxide and nitride films the median was 0.8 too, but that range was 0.5 to 1.6, and it predicted the changes between one laboratory's films no better than assuming none. In–Zn and In–Ga–Zn oxides read 0.45 to 0.75, and no oxide of Hf or Zr could be checked. Other temperatures are nearly unchecked, and the cold values can be much lower still, as Si₃N₄'s was at 100 K.", "at_300_k_w_per_m_k": 0.685, "along_x_y_and_z_at_300_k_w_per_m_k": [0.635, 0.678, 0.741], "by_temperature_w_per_m_k": {"100 K": 0.404, "150 K": 0.528, "200 K": 0.602, "250 K": 0.65, "300 K": 0.685, "400 K": 0.731, "500 K": 0.761, "600 K": 0.781}}, "dielectric_response": {"method": "Perturbation theory in r²SCAN+rVV10 by our DFT code, on a shifted 2×2×2 mesh, with the ions' part from the harmonic modes at Γ. One soft mode can dominate that part in a cell.", "known_error": "These weren't themselves checked against measurements. In 356 oxide cells both constants were a median 2% above those of a method in VASP, whose static constant erred by about 25% against measured oxides. That one was 1.6 to 1.8 times too high for five of nine films with much La or Zr, and only 0.4 to 0.6 of the four highest measured constants, those of Nb₂O₅, SrTa₂O₆, LaLuO₃ and a bismuth borate.", "electronic_dielectric_constant": 2.61, "static_dielectric_constant": 7.07, "mean_born_charges_e": {"B": 2.12, "Ca": 2.36, "O": -1.71, "Si": 3.12}}, "run_times": ["r²SCAN+rVV10 relaxation, perturbation theory with a field and Allen–Feldman sums in our DFT code (98 atoms): 377 s on 16 vCPUs (AMD EPYC)."]}